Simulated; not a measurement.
{"formula": "P2TeS6", "space_group": "R3", "property": "large polarons", "method": {"name": "r²SCAN+rVV10, by Fröhlich's model and Feynman's solution of it, from the band masses, the Born charges and the vibrations at Γ, with the response to a field in r²SCAN", "program": "dft", "known_error": "In our tests on six simple semiconductors and halides, the electrons' coupling lay within 20% of the value that follows from measurements in five (listed by Devreese, arXiv:cond-mat/0004497) and was half of it in CuCl (whose measured phonon we took from memory), and holes, edges of d or f bands and compounds of Pb, Bi or Po weren't tested."}, "notes": ["Spin–orbit coupling is left out. Where an edge is made of the levels of Te, other than s levels, it can change that carrier's mass severalfold, and the other values change with the mass.", "Masses are in electron masses, at the polar phonons' energy from each band edge, and α is the Fröhlich coupling. The model leaves out short-range forces, which can trap a carrier whatever its α.", "Here k is in the reciprocal vectors of the cell that is given.", "The remaining notes are on the crystal's structure and ground state.", "The gap in r²SCAN+rVV10 is typically 20 to 30% too narrow, by our tests.", "With spin–orbit coupling a gap in r²SCAN+rVV10 is usually too narrow, so it needn't be nearer the real one than the gap without."], "values": {"electron_frohlich_coupling": 2.51, "electron_polaron_binding_meV": 73, "electron_polaron_mass_m_e": 3.1, "hole_frohlich_coupling": 2.54, "hole_polaron_binding_meV": 76, "hole_polaron_mass_m_e": 3.4, "mean_longitudinal_polar_phonon_meV": 28}, "structure": {"cell": {"a": 6.141, "c": 19.541}, "sites": [["P", "3a", 0, 0, 0], ["P", "3a", 0, 0, 0.1136], ["Te", "3a", 0, 0, 0.3896], ["S", "9b", 0, 0.6828, 0.1427], ["S", "9b", -0.0084, 0.3126, 0.9712]], "relaxed_in": "r²SCAN+rVV10", "starting_structure": "a guess, made by putting other elements into another crystal's structure, and relaxing or resizing it with learned potentials"}, "ground_state": {"method": "r²SCAN+rVV10", "program": "dft", "energy_above_hull_meV_per_atom": 0, "magnetic_order": "none"}, "notes_on_the_results": {"notes": ["ε∞ is 7.79 and ε₀ is 23.1, and 1/ε∞ − 1/ε₀, as a mean over directions, is 0.0801. The longitudinal polar modes that screen most lie between 17 and 73 meV. One mean stands for them only roughly.", "Electrons, at a point near k = (0.28, 0.24, 0.46): the conductivity mass is 1.7, and α uses ⟨√m⟩² = 1.9. Summed over the polar modes, α is 2.51, and with a mean phonon of 28 meV the length √(ħ/2mω) is 8.4 Å. The polaron is bound by 72.8 meV, and its mass is 3.1. With the band's anisotropy, the coupling is taken to add to the polaron's mass as α = 2.90 would in a round band. By direction and band, the masses run from about 0.90 to 4.1 or more, so one mass stands for them only roughly.", "Holes, at a point near k = (0.1, −0.01, 1.48): the conductivity mass is 1.7, and α uses ⟨√m⟩² = 2.0. Summed over the polar modes, α is 2.54, and with a mean phonon of 29 meV the length √(ħ/2mω) is 8.1 Å. The polaron is bound by 76.1 meV, and its mass is 3.4. With the band's anisotropy, the coupling is taken to add to the polaron's mass as α = 3.21 would in a round band. By direction and band, the masses run from about 0.78 to 4.7 or more, so one mass stands for them only roughly."]}, "run_times": {"this_property": ["r²SCAN+rVV10 finite-difference Γ-point phonons with their ground state (9 atoms, 81 k-points): 38 s on 16 vCPUs (AMD EPYC).", "r²SCAN DFPT permittivity and Born charges with their ground state (9 atoms, 81 k-points, further k-points of its own for the field's response): 10 s on 16 vCPUs (AMD EPYC).", "r²SCAN+rVV10 single point with band energies, 2 runs (9 atoms, 4×4×4 k-mesh, bands at 393 k-points): 12 to 17 s each on 16 vCPUs.", "r²SCAN+rVV10 single point with band energies, 2 runs (9 atoms, 4×4×4 k-mesh, bands at 1 k-point): 8 s each on 4 vCPUs (Intel Xeon).", "Together these used 22 vCPU-minutes."]}}